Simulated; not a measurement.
{"series": "Single impacts of Cl on a monolayer of MoS₂, along the normal, aimed at a point 0.1 Å from the highest Mo atom", "what_changes": "the impact's energy", "about": "These values are gathered from the members' own records, and the series may have further members that aren't given here. A pair of members is compared in the methods that have both. The methods disagree on it if two put it in opposite orders, each by more than any stated margin, and it's otherwise too close to tell if one is within that margin. Signs are counted likewise. A percentage is null where the mean size is within the margin. Agreement between methods doesn't show that they're right.", "quantities": [{"quantity": "the share of its energy that the projectile takes away, in %", "methods_and_checks": ["Each value is from one trajectory of a neutral atom into a slab at rest, by Born–Oppenheimer dynamics in VASP in the functional that is named. It hasn't been checked against measurements. The periodic cells are small, which can change what leaves and the damage. Such cells were tested against much larger ones with Ar, on a learned potential. Where either cell lost an atom off its top, both lost as many in about 70%. The counts of broken bonds differed by 28% of their mean. Bonds are judged by distance."], "members": [{"member": "5 eV", "note": "In r²SCAN: The Cl is reflected, and keeps 1.41 eV (28.2% of its energy). Nothing else leaves within 222 fs. No bond is left broken or new.", "r²SCAN": 28.2}, {"member": "25 eV", "note": "In r²SCAN: The Cl is reflected, but lacks 0.30 eV along the normal to get away, and so would fall back, which wasn't followed. Knocked off the top: S. Once relaxed, the slab's remaining atoms are within 0.1 Å of their places, and no bond between them is broken or new. Its own record lists a doubt.", "r²SCAN": 0.0}]}, {"quantity": "the projectile's greatest depth beneath the host's highest atom, in Å", "methods_and_checks": ["Each value is from one trajectory of a neutral atom into a slab at rest, by Born–Oppenheimer dynamics in VASP in the functional that is named. It hasn't been checked against measurements."], "members": [{"member": "5 eV", "r²SCAN": -1.1}, {"member": "25 eV", "note": "Its own record lists a doubt.", "r²SCAN": 0.03}]}, {"quantity": "the greatest kinetic energy of any of the slab's atoms, in eV", "methods_and_checks": ["Each value is from one trajectory of a neutral atom into a slab at rest, by Born–Oppenheimer dynamics in VASP in the functional that is named. It hasn't been checked against measurements."], "members": [{"member": "5 eV", "r²SCAN": 0.75}, {"member": "25 eV", "note": "Its own record lists a doubt.", "r²SCAN": 7.13}]}, {"quantity": "the potential energy at the step with the greatest force on the projectile, in eV", "methods_and_checks": ["Single points in VASP on structures from one r²SCAN trajectory for each member, counted from the slab at rest and the projectile far away. All the methods share those structures, and what an impact leaves is partly chance, so their agreement doesn't make a jump between members a trend. No such energy has been checked against a measurement."], "members": [{"member": "5 eV", "r²SCAN": 3.64, "r²SCAN+rVV10": 3.46, "PBEsol": 2.7, "RPBE": 3.91}, {"member": "25 eV", "note": "Its own record lists a doubt.", "r²SCAN": 17.68, "r²SCAN+rVV10": 17.48, "PBEsol": 16.05, "RPBE": 18.02}], "agreement": {"margin": 0.2, "all methods": {"on_each_member's_sign": {"agree": 2, "disagree": 0}, "on_each_pair's_order": {"agree": 1, "disagree": 0}}, "r²SCAN+rVV10 against r²SCAN": {"on_each_member's_sign": {"agree": 2, "disagree": 0}, "on_each_pair's_order": {"agree": 1, "disagree": 0}, "mean_difference": -0.19, "mean_absolute_difference_as_percent_of_the_mean_size": 1.8, "mean_absolute_difference_in_changes_between_members_as_percent_of_their_mean_size": 0.1}, "PBEsol against r²SCAN": {"on_each_member's_sign": {"agree": 2, "disagree": 0}, "on_each_pair's_order": {"agree": 1, "disagree": 0}, "mean_difference": -1.28, "mean_absolute_difference_as_percent_of_the_mean_size": 12.1, "mean_absolute_difference_in_changes_between_members_as_percent_of_their_mean_size": 4.9}, "RPBE against r²SCAN": {"on_each_member's_sign": {"agree": 2, "disagree": 0}, "on_each_pair's_order": {"agree": 1, "disagree": 0}, "mean_difference": 0.305, "mean_absolute_difference_as_percent_of_the_mean_size": 2.9, "mean_absolute_difference_in_changes_between_members_as_percent_of_their_mean_size": 0.5}}}]}